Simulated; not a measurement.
{"material": "P6₃/mmc La(0001) on Pnnm PtGe₂(101)", "family": "joints between two conductors", "design": {"substrate": "PtGe2", "film": "La", "fit": 1}, "method": "One abrupt interface between two stoichiometric slabs in vacuum, at 0 K, with the film strained to the substrate. Indices are on the axes of each space group's standard setting. Each crystal was relaxed beforehand in r²SCAN+rVV10 in VASP. The learned potential PET-MAD ranked its faces and endings, and with D3 chose the arrangement, and but for magnetic metals and some other magnets set the film's thinning and inner displacements and each slab's far face, which DFT holds as they are. r²SCAN+rVV10 in our DFT code (PAW, 480 eV, dipole correction) relaxed up to 6 Å on each side of the interface, and the same atoms of each slab alone, for up to three pairs of endings. The values are those of the pair with the highest work of separation less the cost of its two cuts, which is the potential's less what the bare slabs gain in DFT.", "check_against_measurements": {"summary": "The works were compared with published values for 30 pairs. The 6 pairs of solid elements, whose values rest on estimated surface energies, were 0.27 J/m² off (root mean square), but the 24 of a metal on a carbide, nitride or boride, mostly measured as liquid drops and then raised by 28% (the median by which the solid metals' calculated surface energies exceed their liquids' measured surface tensions), were 1.3 J/m² too high on average, and their differences hardly beat predicting none (1.15 against 1.26 J/m²). The work functions of 41 faces, nearly all of elements, were 0.31 eV off, and 0.11 eV too low on average. Works between other compounds, and the distance, are unchecked. About a fifth of the library was added after this comparison: most of its magnets, ordered alloys and semimetals, every crystal of over 24 atoms, and those with Pr, Nd or a noble gas.", "properties": {"work of separation": {"bar": "missed, with an error in a change of 1.18 J/m², against a bar of 0.45 and 1.44 for predicting no change", "least_change_taken_as_resolved": "1.45 J/m²"}, "contact potential": {"bar": "missed, with an error in a change of 0.41 eV, against a bar of 0.30 and 0.82 for predicting no change", "least_change_taken_as_resolved": "0.45 eV"}}}, "warnings": ["Nothing tests how far the two crystals would react in time, or whether this interface could be grown. Other faces, endings or oxygen contents can give very different values."], "substrate": {"formula": "PtGe2", "space_group": "Pnnm", "lattice_lengths_A": [5.759, 6.216, 2.939], "face": "(101)", "cells_in_the_ending": 1, "outer_planes_before_relaxing": "Ge₂, Pt₂ at 0.4 Å, Ge₂ at 0.9 Å, Ge₂ at 2.6 Å", "on_the_relaxed_bare_face": "each element's outermost atom lies at a depth of 0.0 Å for Ge and 0.4 Å for Pt", "bare_work_function_eV": 4.75}, "film": {"formula": "La", "space_group": "P6_3/mmc", "lattice_lengths_A": [3.75, 3.75, 11.956], "face": "(0001)", "cells_in_the_ending": 1, "outer_planes_before_relaxing": "La, La at 3.0 Å", "note": "The lattice lengths are the unstrained crystal's, and the bare levels the strained film's.", "bare_work_function_eV": 3.35}, "fit": "10 cells of La(0001) on 3 of PtGe₂(101), with [1-100] along [10-1], in 120.6 Å² and 130 atoms; the film is strained by −0.5% and −0.5% in the plane and +0.8% along its normal", "values": {"work_of_separation_J_per_m2": 2.95, "shortest_distance_across_A": 2.92, "contact_potential_eV": -1.4}, "standard_errors": {}, "definitions": {"work_of_separation_J_per_m2": "The energy to part the interface into two relaxed slabs, with the film still strained.", "shortest_distance_across_A": "The shortest distance between an atom of the substrate and one of the film.", "contact_potential_eV": "The film's work function less the substrate's, on the bare faces that join."}, "search": ["the learned potential PET-MAD, with D3's dispersion, relaxed 32 placings, and has a work of separation of 2.81 J/m² for this one", "PtGe₂ ends, before relaxing and in one cell of its face, in Ge₂, Pt₂ at 0.4 Å, Ge₂ at 0.9 Å, Ge₂ at 2.6 Å", "La ends, before relaxing and in one cell of its face, in La, La at 3.0 Å"], "other_endings": [], "bonding": "shortest distance across 2.92 Å (La–Pt, the film's atom first); contacts within 1.17 times their covalent radii and 0.7 Å of both atoms' shortest: La–Pt 11.6 per nm² at 2.92–3.58 Å, La–Ge 21.6 per nm² at 2.95–3.64 Å", "structure": {"cell_A": [[0.0, 6.465, 0.0], [-18.647, 0.0, 0.0], [0.0, 0.0, 35.84]], "symbols": "Ge Ge Pt Pt Ge Ge Ge Ge Pt Pt Ge Ge Ge Ge Pt Pt Ge Ge Ge Ge Pt Pt Ge Ge Ge Ge Pt Pt Ge Ge Ge Ge Pt Pt Ge Ge Ge Ge Pt Pt Ge Ge Ge Ge Pt Pt Ge Ge Ge Ge Pt Pt Ge Ge Ge Ge Pt Pt Ge Ge Ge Ge Pt Pt Ge Ge Ge Ge Pt Pt Ge Ge Ge Ge Pt Pt Ge Ge Ge Ge Pt Pt Ge Ge Ge Ge Pt Pt Ge Ge La La La La La La La La La La La La La La La La La La La La La La La La La La La La La La La La La La La La La La La La", "substrate_atoms": 90, "positions_from_the_learned_potential_A": [[-10.13, 4.62, 6.84], [-11.6, 1.39, 6.85], [-12.37, 5.57, 7.2], [-9.37, 2.34, 7.2], [-8.46, 0.02, 7.32], [-7.05, 3.25, 7.31], [-10.13, 3.18, 9.37], [-11.62, 6.41, 9.38], [-12.44, 4.03, 9.72], [-9.31, 0.8, 9.72], [-8.51, 4.93, 10.11], [-7.03, 1.7, 10.11], [-10.11, 1.82, 11.9], [-11.64, 5.05, 11.9], [-12.43, 2.67, 12.34], [-9.32, 5.9, 12.34], [-8.53, 3.53, 12.77], [-7.0, 0.29, 12.77], [-10.13, 0.44, 14.55], [-11.62, 3.67, 14.54], [-12.42, 1.3, 14.98], [-9.33, 4.54, 14.99], [-8.52, 2.16, 15.44], [-7.01, 5.36, 15.36], [-10.12, 5.54, 17.27], [-11.64, 2.3, 17.26], [-12.47, 6.45, 17.72], [-9.28, 3.22, 17.72], [-8.46, 0.84, 17.91], [-6.89, 4.05, 17.84], [-3.92, 4.62, 6.84], [-5.39, 1.39, 6.85], [-6.15, 5.57, 7.2], [-3.15, 2.34, 7.2], [-2.25, 0.02, 7.32], [-0.84, 3.25, 7.31], [-3.91, 3.18, 9.37], [-5.41, 6.41, 9.38], [-6.23, 4.03, 9.72], [-3.09, 0.8, 9.72], [-2.29, 4.93, 10.11], [-0.81, 1.7, 10.11], [-3.9, 1.82, 11.9], [-5.43, 5.05, 11.9], [-6.22, 2.67, 12.34], [-3.11, 5.9, 12.34], [-2.32, 3.53, 12.77], [-0.79, 0.29, 12.77], [-3.9, 0.44, 14.51], [-5.4, 3.66, 14.51], [-6.2, 1.3, 14.94], [-3.09, 4.51, 14.92], [-2.31, 2.13, 15.45], [-0.8, 5.36, 15.45], [-3.84, 5.52, 17.03], [-5.33, 2.23, 17.16], [-6.18, 6.42, 17.56], [-3.1, 3.14, 17.64], [-2.3, 0.74, 18.21], [-0.82, 3.97, 18.2], [-16.35, 4.62, 6.84], [-17.82, 1.39, 6.85], [-18.59, 5.57, 7.2], [-15.58, 2.34, 7.2], [-14.68, 0.02, 7.32], [-13.27, 3.25, 7.31], [-16.34, 3.18, 9.37], [-17.84, 6.41, 9.38], [-0.01, 4.03, 9.72], [-15.52, 0.8, 9.72], [-14.73, 4.93, 10.11], [-13.24, 1.7, 10.11], [-16.33, 1.82, 11.9], [-17.86, 5.05, 11.9], [0.0, 2.67, 12.34], [-15.54, 5.9, 12.34], [-14.75, 3.53, 12.77], [-13.22, 0.29, 12.77], [-16.36, 0.43, 14.51], [-17.85, 3.67, 14.52], [-0.02, 1.27, 14.92], [-15.55, 4.53, 14.94], [-14.75, 2.13, 15.36], [-13.23, 5.39, 15.44], [-16.44, 5.47, 17.16], [-17.93, 2.3, 17.04], [-0.02, 6.37, 17.62], [-15.58, 3.2, 17.57], [-14.87, 0.83, 17.83], [-13.29, 4.07, 17.9], [-0.54, 1.06, 29.0], [-0.53, 5.37, 26.22], [-2.59, 6.38, 23.19], [-0.4, 5.82, 20.56], [-4.27, 1.06, 29.0], [-4.26, 5.37, 26.22], [-5.96, 0.27, 23.13], [-4.42, 5.43, 19.87], [-2.4, 4.29, 29.0], [-2.4, 2.13, 26.22], [-4.7, 3.55, 23.2], [-2.68, 2.6, 20.57], [-8.0, 1.06, 29.0], [-7.99, 5.37, 26.22], [-9.9, 0.51, 23.04], [-8.11, 5.3, 20.27], [-6.13, 4.29, 29.0], [-6.12, 2.13, 26.22], [-8.31, 3.27, 23.2], [-6.65, 2.08, 20.1], [-11.73, 1.06, 29.0], [-11.72, 5.37, 26.22], [-13.44, 0.05, 23.19], [-11.4, 4.93, 20.14], [-9.86, 4.29, 29.0], [-9.85, 2.13, 26.22], [-11.85, 3.75, 23.03], [-10.39, 1.68, 20.11], [-15.45, 1.06, 29.0], [-15.45, 5.37, 26.22], [-17.07, 0.3, 23.18], [-15.1, 5.31, 20.09], [-13.59, 4.29, 29.0], [-13.58, 2.13, 26.22], [-15.8, 3.47, 23.17], [-13.68, 2.08, 20.28], [-17.32, 4.29, 29.0], [-17.31, 2.13, 26.22], [-0.56, 3.14, 23.16], [-17.34, 2.2, 19.89]], "relaxed_positions_A": [[-10.13, 4.62, 6.84], [-11.6, 1.39, 6.85], [-12.37, 5.57, 7.2], [-9.37, 2.34, 7.2], [-8.46, 0.02, 7.32], [-7.05, 3.25, 7.31], [-10.13, 3.18, 9.37], [-11.62, 6.41, 9.38], [-12.44, 4.03, 9.72], [-9.31, 0.8, 9.72], [-8.51, 4.93, 10.11], [-7.03, 1.7, 10.11], [-10.11, 1.82, 11.9], [-11.64, 5.05, 11.9], [-12.43, 2.67, 12.34], [-9.32, 5.9, 12.34], [-8.53, 3.53, 12.77], [-7.0, 0.29, 12.77], [-10.13, 0.43, 14.56], [-11.63, 3.67, 14.56], [-12.43, 1.3, 14.98], [-9.33, 4.53, 14.98], [-8.55, 2.16, 15.44], [-7.0, 5.36, 15.37], [-10.12, 5.57, 17.29], [-11.64, 2.33, 17.29], [-12.45, 6.48, 17.72], [-9.31, 3.25, 17.72], [-8.43, 0.86, 17.95], [-6.92, 4.08, 17.9], [-3.92, 4.62, 6.84], [-5.39, 1.39, 6.85], [-6.15, 5.57, 7.2], [-3.15, 2.34, 7.2], [-2.25, 0.02, 7.32], [-0.84, 3.25, 7.31], [-3.91, 3.18, 9.37], [-5.41, 6.41, 9.38], [-6.23, 4.03, 9.72], [-3.09, 0.8, 9.72], [-2.29, 4.93, 10.11], [-0.81, 1.7, 10.11], [-3.9, 1.82, 11.9], [-5.43, 5.05, 11.9], [-6.22, 2.67, 12.34], [-3.11, 5.9, 12.34], [-2.32, 3.53, 12.77], [-0.79, 0.29, 12.77], [-3.89, 0.45, 14.52], [-5.41, 3.67, 14.51], [-6.22, 1.3, 14.93], [-3.09, 4.51, 14.92], [-2.32, 2.14, 15.48], [-0.79, 5.37, 15.49], [-3.86, 5.49, 17.03], [-5.36, 2.26, 17.11], [-6.17, 6.42, 17.55], [-3.14, 3.14, 17.71], [-2.33, 0.7, 18.12], [-0.78, 3.94, 18.12], [-16.35, 4.62, 6.84], [-17.82, 1.39, 6.85], [-18.59, 5.57, 7.2], [-15.58, 2.34, 7.2], [-14.68, 0.02, 7.32], [-13.27, 3.25, 7.31], [-16.34, 3.18, 9.37], [-17.84, 6.41, 9.38], [-0.01, 4.03, 9.72], [-15.52, 0.8, 9.72], [-14.73, 4.93, 10.11], [-13.24, 1.7, 10.11], [-16.33, 1.82, 11.9], [-17.86, 5.05, 11.9], [0.0, 2.67, 12.34], [-15.54, 5.9, 12.34], [-14.75, 3.53, 12.77], [-13.22, 0.29, 12.77], [-16.35, 0.44, 14.51], [-17.86, 3.68, 14.52], [-0.02, 1.28, 14.92], [-15.54, 4.53, 14.93], [-14.75, 2.13, 15.37], [-13.21, 5.4, 15.44], [-16.4, 5.49, 17.12], [-17.9, 2.26, 17.03], [0.02, 6.38, 17.72], [-15.59, 3.19, 17.55], [-14.84, 0.84, 17.9], [-13.33, 4.1, 17.95], [-0.67, 1.17, 29.04], [-0.66, 5.48, 26.26], [-2.57, 6.64, 23.33], [-0.63, 5.77, 20.51], [-4.4, 1.17, 29.04], [-4.39, 5.48, 26.26], [-6.21, 0.21, 23.26], [-4.46, 5.43, 19.92], [-2.54, 4.4, 29.04], [-2.53, 2.24, 26.26], [-4.45, 3.49, 23.27], [-2.48, 2.55, 20.5], [-8.13, 1.17, 29.04], [-8.12, 5.48, 26.26], [-10.03, 0.21, 23.23], [-8.13, 5.34, 20.34], [-6.26, 4.4, 29.04], [-6.26, 2.24, 26.26], [-8.13, 3.37, 23.28], [-6.3, 2.09, 20.05], [-11.86, 1.17, 29.04], [-11.85, 5.48, 26.26], [-13.7, 0.14, 23.28], [-11.68, 5.18, 20.24], [-9.99, 4.4, 29.04], [-9.99, 2.24, 26.26], [-11.8, 3.45, 23.22], [-10.09, 1.95, 20.23], [-15.59, 1.17, 29.04], [-15.58, 5.48, 26.26], [-17.35, 0.27, 23.26], [-15.45, 5.33, 20.06], [-13.72, 4.4, 29.04], [-13.72, 2.24, 26.26], [-15.61, 3.46, 23.26], [-13.63, 2.11, 20.33], [-17.45, 4.4, 29.04], [-17.45, 2.24, 26.26], [-0.59, 3.41, 23.31], [-17.3, 2.2, 19.92]], "largest_force_eV_per_A": 0.073}, "run_times": ["structure search with the learned potential PET-MAD and D3 (130 atoms): 227 s on 16 vCPUs (AMD EPYC).", "r²SCAN+rVV10 relaxation of a slab in our DFT code, 2 runs (90 to 130 atoms): 165 to 2,591 s each on 16 vCPUs (AMD EPYC).", "r²SCAN+rVV10 single point of a slab in our DFT code, 2 runs (90 to 130 atoms): 105 to 365 s each on 16 vCPUs (AMD EPYC).", "r²SCAN+rVV10 relaxation of a slab in our DFT code (40 atoms): 832 s on 16 vCPUs (AMD EPYC).", "r²SCAN+rVV10 single point of a slab in our DFT code (40 atoms): 402 s on 16 vCPUs (AMD EPYC)."]}